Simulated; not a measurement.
{"material": "amorphous Al₀.₈Ta₀.₂O₁.₇ on Ga₂AsP", "family": "amorphous insulators on silicon, germanium and other cubic channels", "design": {"channel": "Ga2AsP", "host": "Al", "guest": "Ta", "share": 0.2, "nitrogen": 0}, "what": "one periodic stack of amorphous Al₀.₈Ta₀.₂O₁.₇ and Ga₂AsP(001), with two interfaces", "formula": "Al40Ga48Ta10As20O97P20", "method": "A stack is periodic, with two abrupt interfaces on Ga₂AsP(001), and has no native oxide, interlayer, hydrogen or fixed charge. Both of the channel's faces end in Ga. The insulator has just enough extra anions to take the electrons of the faces' cut bonds. The channel is an unstrained, ordered cell of eight atoms, and not a random alloy. The insulator was melted and quenched between the faces by the learned potential PET-MAD, with every mass set to 25 u, under restraints that keep the channel whole, its back bonds free of anions, the anions apart and the film unpolarised. Then r²SCAN relaxed it for up to about eight steps at one k-point, with the channel's inner planes held, and lined up the two sides by the potentials at their atoms. The insulator's edges are medians over 6 cells of the glass alone, which PET-MAD quenched and r²SCAN relaxed. They are from PBE0 with 1/ε∞ of exact exchange, in one snapshot of PET-MAD's zero-point and 300 K vibrations. The channel's edges are HSE06's at r²SCAN's lattice, with the valence edge raised as spin–orbit coupling raises r²SCAN's. The code is our DFT code, but for the channel's lattice and spin–orbit shift and the glass's ε∞, which are VASP's.", "check_against_measurements": {"summary": "This method failed its check, against internal photoemission from one group on 12 channels and photoemission from seven groups on silicon. Between channels, a change in the insulator's conduction edge over the channel's valence edge was 0.68 eV off (root mean square), where 0.5 was allowed and predicting no change gives 0.70. A change of insulator was 0.69 eV off for electrons, against 0.64, and 0.87 for holes, against 0.92. Without silica, both were about twice as far off as predicting no change. Against internal photoemission, the conduction edges of insulators other than silica lay 0.5 eV too low on silicon, on average, and 0.5 eV too high on germanium. Barriers for holes were 0.7 eV too high on average, and Al₂O₃'s and HfO₂'s on silicon 0.9 to 2.3 eV too high. Nine of the alloy channels weren't compared, SiGe among them. The channel's gap, which the barrier for electrons subtracts, is unchecked, as are the density, the permittivity and the bonds.", "properties": {}}, "caveats": ["The potential feels no long-range field, and it sets where the ions near the interface end up, and so the interface's dipole. Melting eight pairs again in r²SCAN moved their mean barriers by up to 0.7 eV, and the standard errors leave that out.", "A stack has a gap if r²SCAN gives it over 0.3 eV at its one k-point. The others are averaged in, and the mean is unsound if they are the majority.", "By our own rule, a cell is partly crystallised if its cations' strongest Bragg peak is over half a perfect crystal's. Glassy ones have 0.15 to 0.4 of it, and some lie between.", "The hybrid's gaps of these glasses can miss those of real films by about 2 eV either way. Silica's is 9.9 eV against a measured 8.9 (Afanas'ev and Stesmans, 2000)."], "this_stack": {"electron_barrier_ev": 1.979, "hole_barrier_ev": 3.304, "r2scan_gap_at_one_k_point_ev": 2.053}, "mean_of_all_stacks": {"electron_barrier_ev": 1.848, "hole_barrier_ev": 3.433, "percent_with_a_gap": 100.0}, "partly_crystallised": false, "strongest_bragg_peak_of_the_cations": 0.241, "mean_atom_of_the_channel_faces": {"bonds_to_insulator_anions": 2.0, "bonds_to_insulator_cations": 0.375, "bonds_along_the_face": 0.0, "share_with_under_four_bonds": 0.062}, "largest_force_left_ev_angstrom": 0.076, "quench_ps": 13.8, "structure_from_learned_potential": {"lattice_angstrom": [[11.115, 0.0, 0.0], [0.0, 11.115, 0.0], [0.0, 0.0, 32.423]], "sites_fractional": [["Ga", 0.0089, 0.9919, 0.4204], ["Ga", 0.2308, 0.2285, 0.4289], ["Ga", 0.0195, 0.4996, 0.4478], ["Ga", 0.2399, 0.7234, 0.4224], ["Ga", 0.5165, 0.9971, 0.4256], ["Ga", 0.7379, 0.2252, 0.4259], ["Ga", 0.4869, 0.4848, 0.4326], ["Ga", 0.7941, 0.7908, 0.4243], ["P", 0.1184, 0.3718, 0.3906], ["As", 0.3745, 0.1185, 0.3869], ["P", 0.1294, 0.863, 0.3823], ["As", 0.3879, 0.6192, 0.384], ["P", 0.6277, 0.3758, 0.3899], ["As", 0.8799, 0.1246, 0.3821], ["P", 0.6367, 0.8743, 0.3837], ["As", 0.8855, 0.6145, 0.3936], ["Ga", 0.0089, 0.255, 0.343], ["Ga", 0.2466, 0.9988, 0.3424], ["Ga", 0.0007, 0.7401, 0.3432], ["Ga", 0.2438, 0.4951, 0.3453], ["Ga", 0.5036, 0.2509, 0.345], ["Ga", 0.7473, 0.0025, 0.3407], ["Ga", 0.5102, 0.7504, 0.3423], ["Ga", 0.7477, 0.5022, 0.3461], ["P", 0.125, 0.125, 0.3], ["As", 0.375, 0.375, 0.3], ["P", 0.125, 0.625, 0.3], ["As", 0.375, 0.875, 0.3], ["P", 0.625, 0.125, 0.3], ["As", 0.875, 0.375, 0.3], ["P", 0.625, 0.625, 0.3], ["As", 0.875, 0.875, 0.3], ["Ga", 0.0044, 0.0, 0.2571], ["Ga", 0.2456, 0.25, 0.2571], ["Ga", 0.0044, 0.5, 0.2571], ["Ga", 0.2456, 0.75, 0.2571], ["Ga", 0.5044, 0.0, 0.2571], ["Ga", 0.7456, 0.25, 0.2571], ["Ga", 0.5044, 0.5, 0.2571], ["Ga", 0.7456, 0.75, 0.2571], ["P", 0.125, 0.375, 0.2143], ["As", 0.375, 0.125, 0.2143], ["P", 0.125, 0.875, 0.2143], ["As", 0.375, 0.625, 0.2143], ["P", 0.625, 0.375, 0.2143], ["As", 0.875, 0.125, 0.2143], ["P", 0.625, 0.875, 0.2143], ["As", 0.875, 0.625, 0.2143], ["Ga", 0.0044, 0.25, 0.1714], ["Ga", 0.2456, 0.0, 0.1714], ["Ga", 0.0044, 0.75, 0.1714], ["Ga", 0.2456, 0.5, 0.1714], ["Ga", 0.5044, 0.25, 0.1714], ["Ga", 0.7456, 0.0, 0.1714], ["Ga", 0.5044, 0.75, 0.1714], ["Ga", 0.7456, 0.5, 0.1714], ["P", 0.125, 0.125, 0.1286], ["As", 0.375, 0.375, 0.1286], ["P", 0.125, 0.625, 0.1286], ["As", 0.375, 0.875, 0.1286], ["P", 0.625, 0.125, 0.1286], ["As", 0.875, 0.375, 0.1286], ["P", 0.625, 0.625, 0.1286], ["As", 0.875, 0.875, 0.1286], ["Ga", 0.0045, 0.9999, 0.0862], ["Ga", 0.2415, 0.2515, 0.088], ["Ga", 0.0026, 0.5067, 0.085], ["Ga", 0.2383, 0.7592, 0.0854], ["Ga", 0.5002, 0.0057, 0.0842], ["Ga", 0.7433, 0.2506, 0.0861], ["Ga", 0.5084, 0.5029, 0.0882], ["Ga", 0.748, 0.752, 0.0835], ["P", 0.1322, 0.3826, 0.0457], ["As", 0.3598, 0.1307, 0.043], ["P", 0.1212, 0.8848, 0.0398], ["As", 0.3816, 0.6351, 0.0476], ["P", 0.6315, 0.3869, 0.0449], ["As", 0.8766, 0.1269, 0.0453], ["P", 0.6372, 0.8997, 0.04], ["As", 0.878, 0.6273, 0.038], ["Ga", 0.0073, 0.2561, 0.0067], ["Ga", 0.2171, 0.0347, 0.9953], ["Ga", 0.9784, 0.7852, 0.9971], ["Ga", 0.2741, 0.4909, 0.007], ["Ga", 0.4784, 0.2855, 0.0108], ["Ga", 0.7794, 0.0126, 0.9913], ["Ga", 0.5395, 0.7384, 0.0134], ["Ga", 0.7747, 0.4706, 0.9971], ["Ta", 0.6646, 0.6443, 0.5083], ["O", 0.5673, 0.1786, 0.9828], ["O", 0.5123, 0.9924, 0.7527], ["Al", 0.1096, 0.0308, 0.6379], ["O", 0.4281, 0.5625, 0.5835], ["O", 0.9153, 0.2584, 0.8992], ["O", 0.8561, 0.3363, 0.5559], ["O", 0.9342, 0.8932, 0.5442], ["O", 0.9795, 0.3773, 0.4898], ["O", 0.3886, 0.8141, 0.5518], ["Al", 0.6999, 0.1241, 0.825], ["O", 0.8275, 0.7292, 0.7899], ["Al", 0.882, 0.0428, 0.7534], ["Al", 0.6748, 0.7612, 0.6122], ["Al", 0.2278, 0.1579, 0.833], ["O", 0.5818, 0.7796, 0.9062], ["Al", 0.6587, 0.1232, 0.4979], ["O", 0.4163, 0.6847, 0.8349], ["O", 0.7661, 0.9438, 0.8926], ["O", 0.8617, 0.8801, 0.9715], ["Ta", 0.3771, 0.3778, 0.702], ["O", 0.6135, 0.9085, 0.6134], ["O", 0.9725, 0.0956, 0.6159], ["O", 0.2509, 0.5053, 0.5177], ["O", 0.2416, 0.9686, 0.5188], ["O", 0.7854, 0.9166, 0.735], ["O", 0.6781, 0.6109, 0.8555], ["O", 0.5436, 0.191, 0.8074], ["O", 0.5844, 0.3729, 0.5846], ["O", 0.9093, 0.1263, 0.707], ["O", 0.4739, 0.4433, 0.6615], ["O", 0.2088, 0.5371, 0.818], ["O", 0.0807, 0.9021, 0.6676], ["O", 0.1592, 0.592, 0.4446], ["Al", 0.311, 0.079, 0.6931], ["Al", 0.1087, 0.0812, 0.9237], ["O", 0.4829, 0.1542, 0.6077], ["O", 0.3087, 0.2878, 0.8209], ["O", 0.9699, 0.0143, 0.9129], ["O", 0.1853, 0.5158, 0.6026], ["O", 0.2785, 0.4561, 0.8979], ["O", 0.9948, 0.9286, 0.7641], ["O", 0.234, 0.2325, 0.4883], ["O", 0.952, 0.559, 0.8384], ["O", 0.548, 0.1925, 0.5243], ["O", 0.5181, 0.0163, 0.9136], ["Al", 0.8649, 0.5613, 0.6276], ["O", 0.2245, 0.9905, 0.9427], ["O", 0.7543, 0.1138, 0.9474], ["O", 0.9648, 0.5075, 0.6659], ["Al", 0.5552, 0.5072, 0.618], ["Al", 0.413, 0.425, 0.9241], ["O", 0.447, 0.3962, 0.7531], ["Al", 0.0584, 0.4817, 0.808], ["O", 0.1378, 0.1655, 0.878], ["O", 0.7481, 0.7698, 0.4817], ["O", 0.46, 0.4439, 0.8345], ["Al", 0.3132, 0.3641, 0.5011], ["Al", 0.2964, 0.4319, 0.8455], ["O", 0.0519, 0.3354, 0.8233], ["Al", 0.898, 0.392, 0.9273], ["O", 0.416, 0.9812, 0.6685], ["Al", 0.0847, 0.6245, 0.5868], ["Al", 0.2996, 0.481, 0.57], ["O", 0.6629, 0.0716, 0.6839], ["O", 0.6882, 0.18, 0.8777], ["O", 0.5399, 0.584, 0.4764], ["Al", 0.3596, 0.8693, 0.5004], ["Ta", 0.8485, 0.6844, 0.8446], ["Al", 0.8338, 0.1008, 0.8968], ["Al", 0.4586, 0.32, 0.8008], ["O", 0.6504, 0.7118, 0.56], ["O", 0.2457, 0.9938, 0.7328], ["O", 0.8116, 0.7115, 0.6337], ["O", 0.7308, 0.4801, 0.6229], ["O", 0.4748, 0.2854, 0.9114], ["Al", 0.9977, 0.0166, 0.5661], ["O", 0.0089, 0.5932, 0.5004], ["Al", 0.912, 0.2508, 0.5129], ["Al", 0.4893, 0.2581, 0.5664], ["O", 0.1562, 0.7195, 0.5496], ["O", 0.2698, 0.7561, 0.4779], ["O", 0.0199, 0.1314, 0.5274], ["Al", 0.6127, 0.9208, 0.884], ["Ta", 0.0835, 0.5542, 0.7033], ["O", 0.8993, 0.9036, 0.4521], ["O", 0.7597, 0.4788, 0.9384], ["Al", 0.1683, 0.638, 0.4999], ["O", 0.5992, 0.984, 0.8338], ["O", 0.2163, 0.4358, 0.7013], ["Ta", 0.5458, 0.037, 0.6407], ["O", 0.9001, 0.3587, 0.9815], ["Al", 0.8987, 0.8625, 0.9125], ["O", 0.1186, 0.0865, 0.4475], ["Al", 0.6561, 0.0117, 0.7368], ["Ta", 0.839, 0.0947, 0.6561], ["Al", 0.422, 0.7183, 0.5962], ["O", 0.8677, 0.1215, 0.8385], ["O", 0.9422, 0.5553, 0.579], ["O", 0.3906, 0.2133, 0.7019], ["O", 0.1019, 0.1592, 0.9742], ["Ta", 0.5827, 0.1634, 0.9252], ["O", 0.1375, 0.9682, 0.5884], ["Ta", 0.1669, 0.9575, 0.7802], ["Al", 0.9937, 0.2179, 0.8511], ["O", 0.2902, 0.7897, 0.6187], ["Al", 0.8904, 0.8032, 0.7485], ["O", 0.5498, 0.6773, 0.6299], ["O", 0.6298, 0.646, 0.9797], ["O", 0.386, 0.3754, 0.4545], ["O", 0.9494, 0.7247, 0.707], ["Al", 0.5184, 0.5824, 0.8517], ["O", 0.2033, 0.8062, 0.8002], ["O", 0.2227, 0.5962, 0.9684], ["O", 0.3916, 0.4018, 0.979], ["O", 0.7321, 0.0042, 0.5185], ["O", 0.1944, 0.6969, 0.8795], ["O", 0.5156, 0.5406, 0.9076], ["O", 0.3551, 0.3363, 0.554], ["Al", 0.8345, 0.9005, 0.5038], ["O", 0.9479, 0.8074, 0.8614], ["O", 0.7865, 0.2202, 0.4819], ["O", 0.8146, 0.7066, 0.9099], ["O", 0.7712, 0.5233, 0.5123], ["O", 0.7529, 0.2068, 0.6234], ["Al", 0.9362, 0.8005, 0.6578], ["O", 0.0161, 0.4923, 0.918], ["O", 0.6221, 0.1137, 0.4442], ["O", 0.3212, 0.0364, 0.8152], ["Al", 0.1767, 0.7782, 0.6561], ["O", 0.7442, 0.1071, 0.7712], ["O", 0.1943, 0.6807, 0.6971], ["Al", 0.4781, 0.0385, 0.802], ["Al", 0.7393, 0.3408, 0.5939], ["O", 0.4741, 0.9178, 0.4711], ["Al", 0.2628, 0.6897, 0.8309], ["O", 0.1049, 0.1022, 0.8034], ["O", 0.2045, 0.128, 0.6595], ["Al", 0.2314, 0.8552, 0.5668], ["Ta", 0.1254, 0.618, 0.9228], ["O", 0.8421, 0.9306, 0.6504], ["O", 0.0496, 0.7171, 0.6288], ["Al", 0.9195, 0.4858, 0.5294], ["Al", 0.1604, 0.0952, 0.4998], ["O", 0.0362, 0.5236, 0.7562], ["Ta", 0.6614, 0.6391, 0.9216], ["O", 0.0306, 0.7474, 0.9439]]}, "structure_after_r2scan": {"lattice_angstrom": [[11.115, 0.0, 0.0], [0.0, 11.115, 0.0], [0.0, 0.0, 32.423]], "sites_fractional": [["Ga", 0.9982, 0.9844, 0.421], ["Ga", 0.2506, 0.2492, 0.4278], ["Ga", 0.0118, 0.4961, 0.4464], ["Ga", 0.2329, 0.7226, 0.4221], ["Ga", 0.509, 0.9936, 0.4237], ["Ga", 0.733, 0.2213, 0.4248], ["Ga", 0.4784, 0.4794, 0.4305], ["Ga", 0.7829, 0.785, 0.423], ["P", 0.1162, 0.3712, 0.3898], ["As", 0.3693, 0.1167, 0.3856], ["P", 0.1224, 0.8601, 0.382], ["As", 0.3823, 0.6191, 0.3837], ["P", 0.6232, 0.3728, 0.3894], ["As", 0.8765, 0.1224, 0.3819], ["P", 0.6308, 0.8719, 0.3823], ["As", 0.8797, 0.612, 0.3929], ["Ga", 0.0074, 0.2521, 0.3429], ["Ga", 0.2407, 0.9958, 0.3423], ["Ga", 0.9973, 0.7369, 0.3428], ["Ga", 0.2399, 0.4944, 0.3447], ["Ga", 0.5017, 0.2473, 0.3443], ["Ga", 0.7449, 0.0009, 0.3405], ["Ga", 0.5065, 0.7473, 0.3416], ["Ga", 0.7441, 0.5, 0.3456], ["P", 0.125, 0.125, 0.3], ["As", 0.375, 0.375, 0.3], ["P", 0.125, 0.625, 0.3], ["As", 0.375, 0.875, 0.3], ["P", 0.625, 0.125, 0.3], ["As", 0.875, 0.375, 0.3], ["P", 0.625, 0.625, 0.3], ["As", 0.875, 0.875, 0.3], ["Ga", 0.0044, 0.0, 0.2571], ["Ga", 0.2456, 0.25, 0.2571], ["Ga", 0.0044, 0.5, 0.2571], ["Ga", 0.2456, 0.75, 0.2571], ["Ga", 0.5044, 0.0, 0.2571], ["Ga", 0.7456, 0.25, 0.2571], ["Ga", 0.5044, 0.5, 0.2571], ["Ga", 0.7456, 0.75, 0.2571], ["P", 0.125, 0.375, 0.2143], ["As", 0.375, 0.125, 0.2143], ["P", 0.125, 0.875, 0.2143], ["As", 0.375, 0.625, 0.2143], ["P", 0.625, 0.375, 0.2143], ["As", 0.875, 0.125, 0.2143], ["P", 0.625, 0.875, 0.2143], ["As", 0.875, 0.625, 0.2143], ["Ga", 0.0044, 0.25, 0.1714], ["Ga", 0.2456, 0.0, 0.1714], ["Ga", 0.0044, 0.75, 0.1714], ["Ga", 0.2456, 0.5, 0.1714], ["Ga", 0.5044, 0.25, 0.1714], ["Ga", 0.7456, 0.0, 0.1714], ["Ga", 0.5044, 0.75, 0.1714], ["Ga", 0.7456, 0.5, 0.1714], ["P", 0.125, 0.125, 0.1286], ["As", 0.375, 0.375, 0.1286], ["P", 0.125, 0.625, 0.1286], ["As", 0.375, 0.875, 0.1286], ["P", 0.625, 0.125, 0.1286], ["As", 0.875, 0.375, 0.1286], ["P", 0.625, 0.625, 0.1286], ["As", 0.875, 0.875, 0.1286], ["Ga", 0.0031, 0.0013, 0.0859], ["Ga", 0.2416, 0.2503, 0.0877], ["Ga", 0.0022, 0.5067, 0.0848], ["Ga", 0.2379, 0.7585, 0.0852], ["Ga", 0.4992, 0.0061, 0.084], ["Ga", 0.7422, 0.2507, 0.0859], ["Ga", 0.5067, 0.5047, 0.0876], ["Ga", 0.7465, 0.7513, 0.0835], ["P", 0.1304, 0.3801, 0.0453], ["As", 0.3569, 0.1276, 0.042], ["P", 0.1185, 0.8838, 0.0394], ["As", 0.3772, 0.6331, 0.046], ["P", 0.6275, 0.3848, 0.0444], ["As", 0.8743, 0.1268, 0.0443], ["P", 0.6347, 0.8978, 0.0399], ["As", 0.8743, 0.6249, 0.0375], ["Ga", 0.0066, 0.2543, 0.0054], ["Ga", 0.2127, 0.0315, 0.9941], ["Ga", 0.9724, 0.7852, 0.9975], ["Ga", 0.2707, 0.4872, 0.0056], ["Ga", 0.4752, 0.2824, 0.0097], ["Ga", 0.7739, 0.0101, 0.9914], ["Ga", 0.5352, 0.7381, 0.0124], ["Ga", 0.7705, 0.4674, 0.9966], ["Ta", 0.6525, 0.6338, 0.5067], ["O", 0.5654, 0.1749, 0.9822], ["O", 0.5111, 0.9875, 0.7516], ["Al", 0.0982, 0.0217, 0.636], ["O", 0.415, 0.5578, 0.5828], ["O", 0.912, 0.2559, 0.8993], ["O", 0.844, 0.331, 0.5544], ["O", 0.9101, 0.8946, 0.5427], ["O", 0.9689, 0.372, 0.4881], ["O", 0.3779, 0.8085, 0.5511], ["Al", 0.6985, 0.1175, 0.8242], ["O", 0.8204, 0.7309, 0.7901], ["Al", 0.8818, 0.0374, 0.7513], ["Al", 0.6651, 0.7549, 0.6102], ["Al", 0.2205, 0.1506, 0.8293], ["O", 0.5753, 0.7756, 0.9056], ["Al", 0.6433, 0.1213, 0.495], ["O", 0.4109, 0.6789, 0.8334], ["O", 0.7628, 0.9373, 0.8919], ["O", 0.8546, 0.8769, 0.9715], ["Ta", 0.3674, 0.3714, 0.7003], ["O", 0.6099, 0.9045, 0.6105], ["O", 0.9632, 0.0923, 0.6142], ["O", 0.2432, 0.5021, 0.5161], ["O", 0.233, 0.9664, 0.5191], ["O", 0.7828, 0.9131, 0.7329], ["O", 0.6716, 0.6055, 0.8547], ["O", 0.5412, 0.1855, 0.8059], ["O", 0.5735, 0.3692, 0.5823], ["O", 0.9066, 0.1205, 0.7046], ["O", 0.4634, 0.4376, 0.6595], ["O", 0.2021, 0.5315, 0.8165], ["O", 0.0679, 0.8945, 0.6662], ["O", 0.1499, 0.5916, 0.4431], ["Al", 0.3084, 0.0693, 0.6888], ["Al", 0.1055, 0.075, 0.9222], ["O", 0.4761, 0.1458, 0.6019], ["O", 0.3039, 0.2806, 0.819], ["O", 0.9657, 0.0085, 0.9127], ["O", 0.1696, 0.5084, 0.6001], ["O", 0.2741, 0.4441, 0.8961], ["O", 0.9926, 0.9213, 0.7612], ["O", 0.2259, 0.2289, 0.4862], ["O", 0.9411, 0.5518, 0.8351], ["O", 0.5336, 0.2026, 0.5181], ["O", 0.5151, 0.0129, 0.9127], ["Al", 0.8531, 0.5542, 0.6266], ["O", 0.2219, 0.9853, 0.9414], ["O", 0.7518, 0.1102, 0.9467], ["O", 0.9519, 0.4966, 0.6645], ["Al", 0.5442, 0.5023, 0.6166], ["Al", 0.4081, 0.4181, 0.9224], ["O", 0.4381, 0.3877, 0.7513], ["Al", 0.0518, 0.4761, 0.8066], ["O", 0.1308, 0.1539, 0.8747], ["O", 0.7309, 0.761, 0.4793], ["O", 0.4539, 0.4388, 0.8326], ["Al", 0.3028, 0.3602, 0.5006], ["Al", 0.2901, 0.4246, 0.8437], ["O", 0.0481, 0.3296, 0.8223], ["Al", 0.8916, 0.3902, 0.9268], ["O", 0.4198, 0.9781, 0.6647], ["Al", 0.0708, 0.619, 0.5852], ["Al", 0.2872, 0.4768, 0.5691], ["O", 0.6591, 0.0675, 0.6828], ["O", 0.6863, 0.1729, 0.8766], ["O", 0.5256, 0.5702, 0.4764], ["Al", 0.3497, 0.8679, 0.5], ["Ta", 0.8417, 0.6792, 0.8441], ["Al", 0.8306, 0.0943, 0.8965], ["Al", 0.454, 0.3138, 0.7995], ["O", 0.6458, 0.7001, 0.5587], ["O", 0.2452, 0.9795, 0.728], ["O", 0.8003, 0.7047, 0.6326], ["O", 0.7193, 0.4718, 0.6222], ["O", 0.4745, 0.281, 0.9099], ["Al", 0.9847, 0.0119, 0.5642], ["O", 0.0012, 0.5869, 0.4994], ["Al", 0.9035, 0.2458, 0.5117], ["Al", 0.479, 0.2556, 0.5631], ["O", 0.1436, 0.7146, 0.5486], ["O", 0.2597, 0.7541, 0.4776], ["O", 0.0115, 0.1279, 0.5264], ["Al", 0.609, 0.916, 0.8834], ["Ta", 0.072, 0.5441, 0.7015], ["O", 0.8814, 0.8994, 0.451], ["O", 0.7515, 0.473, 0.9379], ["Al", 0.1592, 0.6348, 0.4987], ["O", 0.5969, 0.9785, 0.8327], ["O", 0.205, 0.4264, 0.6992], ["Ta", 0.5471, 0.0369, 0.6367], ["O", 0.8994, 0.3595, 0.9808], ["Al", 0.8948, 0.8559, 0.9127], ["O", 0.1088, 0.0721, 0.4473], ["Al", 0.654, 0.008, 0.7355], ["Ta", 0.8313, 0.0887, 0.6547], ["Al", 0.4095, 0.7135, 0.5958], ["O", 0.8665, 0.1169, 0.8384], ["O", 0.9281, 0.5501, 0.5774], ["O", 0.38, 0.2073, 0.6985], ["O", 0.0994, 0.1557, 0.9725], ["Ta", 0.5811, 0.159, 0.9246], ["O", 0.1195, 0.9556, 0.5868], ["Ta", 0.1672, 0.9494, 0.7762], ["Al", 0.9878, 0.217, 0.8517], ["O", 0.2771, 0.7827, 0.6178], ["Al", 0.8844, 0.7981, 0.7476], ["O", 0.5395, 0.6732, 0.6281], ["O", 0.625, 0.6436, 0.9793], ["O", 0.3676, 0.3709, 0.4511], ["O", 0.9369, 0.7166, 0.7057], ["Al", 0.5125, 0.5765, 0.8506], ["O", 0.1993, 0.7991, 0.7983], ["O", 0.2085, 0.5889, 0.9673], ["O", 0.3878, 0.3979, 0.9773], ["O", 0.7, 0.9929, 0.5148], ["O", 0.1903, 0.6907, 0.8787], ["O", 0.5084, 0.536, 0.9062], ["O", 0.3431, 0.3327, 0.5531], ["Al", 0.811, 0.8962, 0.5021], ["O", 0.9462, 0.7966, 0.8622], ["O", 0.7787, 0.2094, 0.4811], ["O", 0.807, 0.7007, 0.9092], ["O", 0.763, 0.5163, 0.508], ["O", 0.7357, 0.1936, 0.6201], ["Al", 0.9241, 0.7933, 0.6569], ["O", 0.0047, 0.4952, 0.9155], ["O", 0.6121, 0.114, 0.4409], ["O", 0.3177, 0.0297, 0.8122], ["Al", 0.1637, 0.7702, 0.6553], ["O", 0.7446, 0.1015, 0.7703], ["O", 0.1821, 0.671, 0.6957], ["Al", 0.4761, 0.0329, 0.8008], ["Al", 0.7273, 0.3335, 0.5926], ["O", 0.4593, 0.9164, 0.4685], ["Al", 0.2575, 0.6838, 0.8298], ["O", 0.1052, 0.0966, 0.7967], ["O", 0.2016, 0.1141, 0.6548], ["Al", 0.2203, 0.8496, 0.5657], ["Ta", 0.1141, 0.6195, 0.922], ["O", 0.8341, 0.9256, 0.6483], ["O", 0.0369, 0.7082, 0.628], ["Al", 0.9086, 0.4804, 0.5277], ["Al", 0.1516, 0.0911, 0.4977], ["O", 0.0269, 0.5132, 0.7546], ["Ta", 0.6536, 0.6348, 0.9212], ["O", 0.0225, 0.751, 0.9432]]}, "definitions": "The barrier for holes is the channel's valence edge less the insulator's, and that for electrons is the insulator's conduction edge less the channel's. By our own rule, the glass's valence edge passes over one filled level for every 20 anions, which in oxides usually puts it 0.2 to 0.7 eV under the highest, and with nitrogen can put it further. Its conduction edge passes over up to as many empty levels that are spread over fewer than ten atoms.", "run_times": ["r²SCAN and HSE06 on the channel's crystal in our DFT code (8 atoms): 49 s on 16 vCPUs (AMD EPYC).", "melt, quench and vibrations of the glass with PET-MAD, 6 runs (119 atoms): 1,177 to 2,408 s each on 4 vCPUs (AMD EPYC, Intel Xeon).", "r²SCAN relaxation of the glass in our DFT code, 6 runs (119 atoms): 113 to 443 s each on 16 vCPUs (AMD EPYC, Intel Xeon).", "levels of the glass in our DFT code, once with HSE06 and twice with dielectric-dependent PBE0, 6 runs (119 atoms): 193 to 352 s each on 16 vCPUs (AMD EPYC, Intel Xeon).", "melt and quench of the insulator on the channel with PET-MAD, 10 runs (235 atoms): 700 to 1,373 s each on 16 vCPUs (AMD EPYC, Intel Xeon).", "r²SCAN relaxation of the stack in our DFT code, 10 runs (235 atoms): 227 to 734 s each on 16 vCPUs (Intel Xeon)."]}